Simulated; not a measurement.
{"material": "amorphous La₂Si₂O₇", "defect": "Al in place of La", "method": "These results are calculated by density functional theory, in the hybrid HSE06 unless a key names another functional. The film is modelled by 6 periodic cells, with no surface, which were chosen from 8 for a low energy, a wide gap and few dangling bonds. First the learned potential PET-MAD-S 1.6 quenched them from the melt at about 70 K/ps, with springs to keep hot anions from pairing. r²SCAN then aged each by keeping whichever of over 100 local disturbances lowered it, and r²SCAN+rVV10 relaxed it to zero stress. Plain r²SCAN then relaxed its atoms once more. Each site is a random La atom of a cell. The film only relaxes about the defect, and isn't melted or annealed with it, so an impurity that was there during growth may be bonded otherwise. Our plane-wave PAW DFT code relaxed each charge at fixed volume and spin, first in r²SCAN (500 eV) from distorted starts and from the neighbouring charges' structures, and then in HSE06 (450 eV) from the best of those, at Γ. Spin–orbit coupling and zero-point motion are left out. Charged cells have Kumagai and Oba's correction, and vertical levels that of Gake et al., both in our own code, with the film's dielectric constants from perturbation theory in r²SCAN, at Γ in one to three of its cells.", "known_error": "In our tests, mostly on vacancies, H and main-group guests in oxides and nitrides, a site's thermodynamic level in HSE06 moved by 0.05 eV in VASP at the same structures (root mean square), by 0.2 in a cell four times as large, and by 0.2 with 60% more starts, which moved a mean of six sites by 0.1. Most hardly moved, and a few by 1 eV or more. Those starts moved HSE06's vertical levels by 0.4 eV, and formation energies in both HSE06 and r²SCAN by 0.2, apart from two sites in Si₃N₄. Where we compared them, HSE06's gaps of such cells lay from about 1.5 eV under measured ones (SiO₂ and AlN) to about 1 over (Nb₂O₅), so whether a level near an edge is in a real film's gap isn't settled.", "check_against_measurements": "In HSE06, eleven vertical levels in amorphous oxides were 0.9 eV from measured absorption, photoemission and detrapping energies (root mean square), which misses our bar of 0.6, though an absorption also has the attraction that these leave out. The error in a change was 1.2 eV, against 2.1 for predicting none. HSE06's thermodynamic levels in two silicate glasses failed against redox potentials in melts: under 80% of pairs were in order, and changes were worse than predicting none. A melt compensates each charge and these cells don't, and the errors follow the defect's charge, by about 1 eV for each unit.", "definitions": "A level is the Fermi level at which two relaxed charges are equal in energy, whatever barrier lies between them. A vertical level keeps the atoms of its first charge, and has no attraction between electron and hole. Each method's edges are its own highest filled and lowest empty levels of the same cell with nothing added. They can be tail states, and they and the film's own traps can lie on the miscoordinated atoms that a fast quench leaves. U is the level at which a charge gains an electron less that at which it loses one. It is given only at sites where every carrier is on or beside the defect, and the spin on the Al changes in both steps with no bond between anions made or broken, so its mean needn't be the difference of the mean levels. A carrier counts as spread if under about half of it lies in a sphere of 15 atoms' volume. So small a cell can't hold a shallow, hydrogen-like state. A state with no unpaired electron is spin-restricted. Each method has its own state of each charge, which is the lowest that it found, except that one with a spread carrier has to be 0.7 eV lower to count, and one with a carrier trapped elsewhere 0.5 eV. Charges that weren't tried can be lower, as the film itself can trap further carriers. A bond is any contact within 0.45 Å of the covalent radii's sum that no third atom bridges at over 80°. Formation energies have the Fermi level at the method's own valence edge, and exchange atoms with fcc Al and double hcp La. They leave out what the glass itself gained, where undoing the defect shows a gain. If the Al held all the change, its formal valence would be the charge plus 3. An atom's spin or share is that in its Voronoi cell.", "charges_tried": ["+1", "0", "−1"], "site": "6 of 6", "place_angstrom": [5.47, 8.17, 4.59], "bonds_of_the_La_that_was_there_in_r2scan": "O at 2.23, O at 2.40, O at 2.45, O at 2.46, O at 2.47, O at 2.72, O at 3.15 Å", "the_host_cells_atoms_by_number_of_bonds_in_r2scan": {"La": {"6": 3, "7": 9, "8": 8}, "O": {"2": 5, "3": 45, "4": 20}, "Si": {"4": 20}}, "structure_before_relaxing_made_from_the_r2scan_host": {"lattice_angstrom": [[11.977, -0.311, 0.285], [-0.309, 11.547, -0.32], [0.277, -0.315, 11.584]], "positions_angstrom": {"La1": [6.48, 7.74, 9.42], "La2": [6.66, 2.02, 5.07], "La3": [6.73, 9.96, 1.28], "La4": [9.79, 0.38, -0.18], "La5": [0.75, 9.2, 0.28], "La6": [9.28, 1.43, 8.03], "La7": [9.36, 7.27, 3.29], "La8": [0.95, -0.21, 9.03], "La9": [10.35, 4.17, 1.32], "La10": [0.18, 10.12, 3.99], "La11": [3.38, 5.8, 7.99], "La12": [4.55, 1.27, 8.06], "La13": [1.19, 6.81, 2.99], "La14": [9.71, 8.81, 7.21], "La15": [10.14, 1.26, 3.69], "La16": [2.3, 3.26, 2.92], "La17": [10.43, 4.46, 5.61], "La18": [10.85, 5.68, 9.47], "La19": [4.13, 1.22, 0.53], "O20": [10.9, 0.72, 9.35], "O21": [4.3, 6.11, 5.93], "O22": [7.11, 6.42, 4.7], "O23": [6.88, 0.84, 7.22], "O24": [5.88, 3.31, 6.88], "O25": [1.76, 9.28, 9.64], "O26": [8.2, 0.31, 10.0], "O27": [4.76, 9.42, 2.6], "O28": [12.27, -0.19, 2.82], "O29": [6.24, 9.87, 10.7], "O30": [9.47, 3.77, 10.65], "O31": [1.03, 2.46, 6.84], "O32": [11.06, 7.54, 11.03], "O33": [10.6, 5.21, 3.43], "O34": [10.61, 9.65, 9.42], "O35": [6.36, 10.16, 8.28], "O36": [7.37, 7.7, 7.06], "O37": [9.0, 10.79, 2.36], "O38": [4.6, 4.47, 3.8], "O39": [3.07, 10.6, 7.9], "O40": [2.05, 1.42, 4.75], "O41": [12.03, 2.73, 4.66], "O42": [4.12, 8.09, 8.87], "O43": [1.0, 4.77, 1.53], "O44": [1.9, 1.77, 1.2], "O45": [6.54, 0.85, 1.4], "O46": [1.96, 8.95, 2.43], "O47": [4.11, 1.54, 3.18], "O48": [1.06, 5.03, 7.97], "O49": [8.48, 10.72, 6.93], "O50": [2.17, 5.01, 4.57], "O51": [11.52, 7.1, 7.72], "O52": [6.55, 3.22, 2.64], "O53": [7.26, 5.24, 10.86], "O54": [7.47, 9.0, 3.43], "O55": [11.27, 1.8, 1.48], "O56": [9.02, 2.71, 5.3], "O57": [3.42, 3.42, 8.47], "O58": [4.2, 3.59, 1.38], "O59": [4.5, 0.99, 5.71], "O60": [8.79, 9.69, -0.13], "O61": [8.8, 2.25, 1.72], "O62": [9.44, 6.7, 5.76], "O63": [9.03, 7.57, 9.39], "O64": [5.59, 0.6, 10.04], "O65": [7.43, 3.43, 8.99], "O66": [1.95, 6.67, 11.94], "O67": [12.51, -0.58, 11.76], "O68": [2.17, 8.09, 7.31], "O69": [0.2, 9.83, 6.65], "O70": [2.98, 1.52, 10.12], "O71": [0.68, 7.87, 5.06], "O72": [5.75, 5.52, 8.5], "O73": [10.85, 3.44, 7.93], "O74": [9.69, 9.52, 4.64], "O75": [3.6, 6.93, 3.56], "O76": [2.86, 10.77, 3.8], "O77": [0.92, 2.81, 9.33], "O78": [5.92, 5.64, 1.75], "O79": [5.99, 10.03, 5.71], "O80": [2.6, 4.29, 10.76], "O81": [3.07, 10.71, 0.98], "O82": [12.04, 4.78, 11.23], "O83": [7.89, 5.05, 6.98], "O84": [8.52, 6.01, 1.39], "O85": [11.41, 8.09, 2.69], "O86": [8.15, 0.09, 4.7], "O87": [11.52, 0.4, 5.7], "O88": [6.63, 7.78, 0.38], "O89": [7.19, 2.75, 11.6], "Si90": [0.62, 1.9, 5.38], "Si91": [2.9, 9.1, 8.48], "Si92": [7.22, 2.29, 1.43], "Si93": [6.64, 4.35, 7.83], "Si94": [7.87, 3.77, 10.53], "Si95": [0.68, 8.25, 6.63], "Si96": [6.78, -0.47, 9.98], "Si97": [7.84, 6.48, 6.12], "Si98": [3.25, 9.93, 2.38], "Si99": [8.46, 10.24, 3.81], "Si100": [5.3, 4.27, 2.32], "Si101": [7.05, 6.28, 0.76], "Si102": [0.5, 1.01, 1.19], "Si103": [1.53, 5.15, 11.66], "Si104": [9.93, 8.52, 10.4], "Si105": [0.46, 3.54, 7.94], "Si106": [3.66, 5.65, 4.53], "Si107": [6.85, 10.77, 6.81], "Si108": [3.55, 0.76, 4.46], "Si109": [2.51, 3.01, 9.75], "Al110": [5.47, 8.17, 4.59]}}, "gap_in_hse06_ev": 5.77, "gap_in_r2scan_ev": 4.46, "levels": [{"charges": "+1/0", "above_valence_edge_in_hse06_ev": 0.75, "below_conduction_edge_in_hse06_ev": 5.01, "above_valence_edge_in_r2scan_ev": 0.01, "notes_on_hse06": ["Here the spin changes on the atoms beside the Al, and hardly on the Al itself."]}, {"charges": "0/−1", "above_valence_edge_in_hse06_ev": 4.77, "below_conduction_edge_in_hse06_ev": 1.0, "above_valence_edge_in_r2scan_ev": 3.87, "notes_on_hse06": ["Here a carrier lies mainly on the film's atoms beyond the defect's first neighbours at charge −1, in a trap that the film has anyway or that the defect made."]}], "vertical_levels": [{"from_charge": "+1", "to_charge": "0", "above_valence_edge_in_hse06_ev": 2.99, "below_conduction_edge_in_hse06_ev": 2.78}], "states_in_hse06": [{"charge": "+1", "unpaired_electrons": 1, "carriers": "on or beside the defect", "lowest_of_the_charges_tried_at_fermi_levels": "below 0.75 eV", "formation_energy_in_r2scan_ev": 1.87, "correction_included_in_hse06_ev": -0.11, "bonds_of_the_added_Al": "O at 1.78, O at 1.83, O at 1.85, O at 1.92, O at 1.94 Å", "atoms_with_most_spin": [{"atom": "O79", "spin": 0.75, "from_the_added_atom_angstrom": 1.9, "bonds": "Si at 1.73, Al at 1.92 Å"}, {"atom": "O86", "spin": 0.23, "from_the_added_atom_angstrom": 3.2, "bonds": "Si at 1.65, Si at 1.83, La at 2.72 Å"}], "other_minima": [{"uncorrected_energy_over_this_in_hse06_ev": -0.23, "unpaired_electrons": 1, "carriers": "some trapped elsewhere in the film"}], "unpaired_electrons_tried_in_either_method": [1], "starts": {"HSE06": 4, "r²SCAN": 13}, "largest_force_ev_per_angstrom": 0.03, "relaxed_positions_of_atoms_that_moved_over_0.15_angstrom": {"La2": [6.46, 2.1, 5.01], "La3": [6.42, 10.0, 1.24], "La11": [3.32, 5.74, 7.82], "La13": [1.0, 6.81, 2.96], "La14": [9.71, 8.82, 7.46], "La16": [2.43, 3.39, 2.94], "La17": [10.22, 4.41, 5.56], "O21": [3.3, 4.95, 5.75], "O22": [7.1, 6.92, 4.72], "O27": [4.8, 9.09, 3.12], "O28": [12.15, -0.31, 2.8], "O29": [6.42, 9.81, 10.54], "O30": [9.45, 3.94, 10.58], "O34": [10.61, 9.63, 9.61], "O35": [6.36, 10.22, 8.08], "O36": [7.57, 7.65, 7.28], "O37": [8.39, 11.2, 2.58], "O38": [5.13, 4.53, 3.93], "O41": [12.12, 2.92, 4.73], "O43": [0.86, 4.71, 1.6], "O44": [2.01, 1.62, 1.45], "O45": [6.53, 0.91, 1.22], "O47": [4.32, 1.61, 3.38], "O50": [2.98, 5.68, 3.29], "O52": [6.78, 3.24, 2.5], "O54": [7.31, 8.94, 3.31], "O56": [8.95, 2.56, 5.1], "O58": [4.33, 3.54, 1.52], "O59": [4.46, 0.88, 5.82], "O60": [8.88, 9.7, 0.14], "O61": [8.88, 2.21, 1.41], "O63": [9.04, 7.59, 9.57], "O65": [7.48, 3.59, 8.86], "O66": [1.83, 6.62, 12.02], "O72": [5.71, 5.57, 8.28], "O74": [9.57, 9.66, 4.45], "O75": [4.59, 7.11, 4.93], "O79": [6.12, 9.55, 5.72], "O80": [2.55, 4.19, 10.92], "O81": [3.86, 10.59, 1.27], "O83": [7.74, 5.04, 6.65], "O86": [7.51, -0.41, 5.13], "O87": [11.59, 0.5, 5.57], "O89": [7.19, 2.83, 11.45], "Si92": [7.29, 2.31, 1.23], "Si93": [6.6, 4.38, 7.68], "Si94": [7.86, 3.9, 10.43], "Si96": [6.82, -0.5, 9.83], "Si98": [3.43, 9.79, 2.62], "Si99": [8.18, 10.22, 3.85], "Si100": [5.49, 4.28, 2.34], "Si104": [9.92, 8.51, 10.6], "Si106": [4.03, 5.67, 4.53], "Si107": [6.95, 10.8, 6.58], "Al110": [5.84, 8.23, 4.35]}}, {"charge": "0", "unpaired_electrons": 0, "lowest_of_the_charges_tried_at_fermi_levels": "above 0.75 eV and below 4.77 eV", "formation_energy_in_r2scan_ev": 1.88, "bonds_of_the_added_Al": "O at 1.77, O at 1.80, O at 1.86, O at 1.88, O at 1.99 Å", "unpaired_electrons_tried_in_either_method": [0], "starts": {"HSE06": 3, "r²SCAN": 11}, "largest_force_ev_per_angstrom": 0.019, "relaxed_positions_of_atoms_that_moved_over_0.15_angstrom": {"La3": [6.44, 10.0, 1.27], "La13": [0.99, 6.84, 2.95], "La14": [9.74, 8.78, 7.39], "La16": [2.42, 3.41, 2.97], "La17": [10.27, 4.5, 5.59], "O21": [3.44, 5.06, 5.86], "O22": [7.12, 7.03, 4.7], "O23": [6.82, 0.69, 7.08], "O27": [4.84, 9.17, 3.08], "O30": [9.48, 3.98, 10.65], "O33": [10.57, 5.36, 3.42], "O34": [10.66, 9.59, 9.56], "O36": [7.54, 7.69, 7.29], "O37": [8.82, 10.98, 2.23], "O38": [5.13, 4.6, 3.94], "O41": [12.13, 2.96, 4.74], "O44": [1.98, 1.7, 1.4], "O45": [6.55, 0.93, 1.25], "O46": [2.11, 8.94, 2.37], "O47": [4.25, 1.62, 3.34], "O50": [2.91, 5.69, 3.41], "O52": [6.75, 3.27, 2.51], "O54": [7.38, 9.11, 3.32], "O56": [8.97, 2.78, 5.08], "O58": [4.31, 3.59, 1.54], "O61": [8.87, 2.24, 1.46], "O65": [7.57, 3.63, 8.86], "O72": [5.72, 5.54, 8.32], "O74": [9.66, 9.67, 4.43], "O75": [4.61, 7.22, 4.86], "O79": [6.15, 9.69, 5.63], "O80": [2.56, 4.17, 10.91], "O81": [3.82, 10.64, 1.25], "O83": [7.71, 5.1, 6.64], "O87": [11.51, 0.57, 5.64], "O89": [7.22, 2.84, 11.45], "Si92": [7.29, 2.34, 1.25], "Si94": [7.9, 3.92, 10.44], "Si97": [7.82, 6.67, 6.09], "Si98": [3.44, 9.82, 2.6], "Si99": [8.38, 10.35, 3.68], "Si100": [5.48, 4.31, 2.37], "Si106": [4.07, 5.76, 4.57], "Si107": [6.84, 10.63, 6.71], "Al110": [5.88, 8.42, 4.42]}}, {"charge": "−1", "unpaired_electrons": 1, "carriers": "some trapped elsewhere in the film", "lowest_of_the_charges_tried_at_fermi_levels": "above 4.77 eV", "formation_energy_in_r2scan_ev": 5.75, "correction_included_in_hse06_ev": 0.32, "bonds_of_the_added_Al": "O at 1.77, O at 1.78, O at 1.87, O at 1.88, O at 1.96 Å", "atoms_with_most_spin": [{"atom": "La15", "spin": 0.31, "from_the_added_atom_angstrom": 6.0, "bonds": "O at 2.43, O at 2.53, O at 2.56, O at 2.57, O at 2.59, O at 2.64, O at 2.77, O at 2.84 Å"}, {"atom": "La9", "spin": 0.18, "from_the_added_atom_angstrom": 6.8, "bonds": "O at 2.39, O at 2.43, O at 2.46, O at 2.56, O at 2.57, O at 2.64, O at 2.69 Å"}, {"atom": "La17", "spin": 0.17, "from_the_added_atom_angstrom": 6.0, "bonds": "O at 2.25, O at 2.39, O at 2.47, O at 2.52, O at 2.69, O at 2.92 Å"}], "unpaired_electrons_tried_in_either_method": [1], "starts": {"HSE06": 2, "r²SCAN": 18}, "largest_force_ev_per_angstrom": 0.015, "relaxed_positions_of_atoms_that_moved_over_0.15_angstrom": {"La3": [6.5, 10.05, 1.23], "La6": [9.32, 1.3, 7.84], "La7": [9.36, 7.44, 3.24], "La13": [1.0, 6.86, 2.94], "La14": [9.74, 8.75, 7.36], "La17": [10.24, 4.41, 5.46], "O21": [3.64, 5.16, 5.99], "O22": [7.13, 7.05, 4.67], "O23": [6.8, 0.65, 7.07], "O24": [5.89, 3.17, 6.97], "O27": [4.89, 9.24, 3.0], "O30": [9.49, 3.98, 10.66], "O33": [10.68, 5.52, 3.39], "O36": [7.55, 7.66, 7.27], "O37": [8.81, 10.99, 2.19], "O38": [5.12, 4.6, 3.91], "O41": [12.17, 2.95, 4.76], "O44": [1.97, 1.7, 1.35], "O45": [6.5, 0.95, 1.22], "O46": [2.16, 8.91, 2.32], "O47": [4.21, 1.62, 3.3], "O49": [8.46, 10.59, 6.83], "O50": [2.82, 5.59, 3.57], "O52": [6.76, 3.27, 2.48], "O53": [7.25, 5.38, 10.79], "O54": [7.4, 9.11, 3.29], "O56": [8.95, 2.56, 5.52], "O58": [4.3, 3.59, 1.53], "O61": [8.84, 2.2, 1.36], "O65": [7.61, 3.67, 8.84], "O74": [9.67, 9.69, 4.4], "O75": [4.6, 7.25, 4.67], "O79": [6.13, 9.66, 5.6], "O80": [2.56, 4.17, 10.9], "O81": [3.79, 10.65, 1.19], "O83": [7.63, 5.09, 6.56], "O84": [8.47, 6.17, 1.4], "O85": [11.46, 8.3, 2.64], "O86": [8.02, 0.14, 4.61], "O87": [11.5, 0.57, 5.69], "O89": [7.18, 2.85, 11.41], "Si92": [7.27, 2.35, 1.2], "Si94": [7.91, 3.94, 10.43], "Si97": [7.81, 6.66, 6.06], "Si98": [3.46, 9.84, 2.55], "Si99": [8.39, 10.37, 3.64], "Si100": [5.48, 4.31, 2.35], "Si106": [4.09, 5.76, 4.58], "Si107": [6.84, 10.59, 6.68], "Al110": [5.9, 8.43, 4.35]}}]}